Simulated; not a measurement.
{"formula": "HgN2Br2", "space_group": "C2/m", "property": "relaxed structure and formation energy", "method": {"name": "r²SCAN+rVV10", "program": "dft", "known_error": "On crystals of molecules or chains in our tests, it missed measured formation enthalpies by 0.07 eV per atom and volumes by 3% on average. Its competing phases and elements may have used any of our builds. Put on one zero, their energies agreed within 0.13 meV per atom in nine of ten, but about one magnetic run in fifty ended in another state."}, "notes": ["The values with spin–orbit coupling rest on a further run, with no atom moved. All the others leave it out.", "The hull is built from a list of measured and predicted phases of these elements, in the same method. Most of those were relaxed by a learned potential and then loosely by DFT, which in a few left the potential's cell as it was.", "The cohesive energy is relative to free atoms, and not to free molecules.", "Our list of phases has no other structure of this formula, so none was compared.", "In a crystal of molecules, the gap in r²SCAN+rVV10 was typically 35 to 45% narrower than by G₀W₀ in our tests."], "caution": "Some of these results are doubtful; see the notes after them.", "values": {"formation_energy_eV_per_atom": -0.334, "energy_above_hull_meV_per_atom": 10, "cohesive_energy_eV_per_atom": 2.99, "band_gap_eV": 3.17, "gap_is_direct": false, "least_direct_gap_eV": 3.34, "density_g_per_cm3": 4.69, "volume_Å3_per_atom": 27.49, "magnetic_order": "none", "formation_energy_with_spin_orbit_eV_per_atom": -0.331, "band_gap_with_spin_orbit_eV": 3.13, "least_direct_gap_with_spin_orbit_eV": 3.28, "dimensions_of_bonding": 0, "is_polar": false, "nearest_neighbours_Å": {"N–N": 1.09, "Hg–Br": 2.49}, "neighbours": {"Hg": "6 Br (2 at 2.49 and 4 at 3.18 Å, the nearest two 180° apart)", "N": "1 N at 1.09 Å", "Br": "3 Hg (1 at 2.49 and 2 at 3.18 Å)"}, "lowest_mixture_of_other_formulas": [{"formula": "HgBr2", "space_group": "Cmc2_1", "share_of_atoms": 0.6, "formation_energy_eV_per_atom": -0.542, "structure_is_from": "the Materials Project"}, {"formula": "N2", "space_group": "P4_2/mnm", "share_of_atoms": 0.4, "formation_energy_eV_per_atom": -0.047, "structure_is_from": "the Materials Project"}], "energy_above_that_mixture_meV_per_atom": 10}, "structure": {"cell": {"a": 6.597, "b": 4.731, "c": 9.647, "beta": 65.93}, "sites": [["Hg", "2a", 0, 0, 0], ["N", "4i", 0.0685, 0, 0.5181], ["Br", "4i", 0.3968, 0, 0.8178]], "relaxed_in": "r²SCAN+rVV10", "before_relaxation": {"source": "a calculated one from the Alexandria database", "space_group": "C2/m", "cell": {"a": 7.379, "b": 4.043, "c": 11.059, "beta": 92.82}, "sites": [["Hg", "2a", 0, 0, 0], ["N", "4i", 0.0622, 0, 0.5306], ["Br", "4i", 0.3368, 0, 0.8556]]}}, "notes_on_the_results": {"notes": ["DFT reaches this structure both by itself and after a learned potential has taken the relaxation's first steps. No distortion of lower symmetry was looked for, except any that an order of spins or orbitals brings, so the crystal may be unstable against one.", "The crystal's relaxation moved far from the starting structure.", "Through its 6 Br, Hg shares edges with 6 Hg. That count leaves out N.", "The strongest bonds, judged by their lengths, form separate HgBr₂ and N₂ groups, and the shortest contact between those is Hg–Br at 3.18 Å. That joins two of one kind of part, and not parts of different kinds.", "The formation energy is relative to solid Hg, N₂ molecules and solid Br₂.", "No moments survive from a start with parallel spins.", "The band gap is indirect, from the zone-boundary point k = (0.5, 0.5, 0.5) to the zone-boundary point k = (1, 0, 1). The least direct gap lies at Γ. Here k is in the reciprocal axes of the conventional cell."]}, "run_times": {"relaxation_and_ground_state": ["The learned potential PET-MAD, first guess at the structure, which DFT may not use (5 atoms): 11 s on 4 vCPUs (AMD EPYC).", "r²SCAN+rVV10 single point, 3 runs (5 atoms): from 7 s (42 k-points) to 14 s (72 k-points, spin-polarised) on 4 vCPUs (Intel Xeon), summing to 34 s.", "r²SCAN+rVV10 relaxation, 5 runs (5 atoms): from 8 s (72 k-points, 2 steps) to 53 s (50 k-points, 25 steps) on 4 vCPUs (Intel Xeon), summing to 1.7 min.", "r²SCAN+rVV10 relaxation (5 atoms, 300 k-points, 2 steps): 12 s on 16 vCPUs (Intel Xeon).", "r²SCAN+rVV10 single point with band energies, 2 runs (5 atoms, 72 k-points): 11 s (bands at 32 k-points) and 18 s (bands at 132 k-points) on 4 vCPUs (Intel Xeon).", "r²SCAN+rVV10+SOC single point with band energies (5 atoms, 42 k-points, bands at 10 k-points): 14 s on 4 vCPUs (Intel Xeon).", "Together these used 16 vCPU-minutes."]}}